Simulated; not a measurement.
{"film": "amorphous SiOₓ with x = 1.5", "guest": "Ga", "charge": "+1", "method": "Plane-wave PAW DFT in our DFT code, at Γ, in fixed periodic cells with one added atom of the guest. Many starts were proposed by a learned potential, and r²SCAN found every structure here, with a cutoff of 330 eV, coarse grids and a held total spin. Energies are single points at those structures, with a free spin and the program's search for lower electronic states, in r²SCAN, r²SCAN+rVV10 and PBEsol at 570 eV, and in HSE06 and DD-PBE0 at 510 eV. (The cutoffs are smooth, and the program's warnings quote their upper ends, 10% higher.) Another method may prefer another site, spin or path than r²SCAN's. DD-PBE0 is PBE0 with 1/ε∞ of exact exchange, here 0.39. A full shell with a wide gap was tested for a magnetic state only in r²SCAN. There is no spin–orbit coupling, and no thermal or zero-point term. A cell's highest filled and lowest empty Kohn–Sham levels are given where they lie at the guest, shifted for its images, which can put them outside the gap.", "cells": "The film is modelled by 5 periodic cells, with no surface, which were chosen from 12 for a low energy and a wide gap. Each was built from chosen groups, with no dangling bond, by Wooten, Winer and Weaire's bond switching on our own rough springs, at a chosen 2.2 g/cm³, so its chemistry is assumed, and a deposited film has more defects. The learned potential PET-MAD-S 1.6 then relaxed each, with or without a brief anneal, and kept whichever of 60 or more local disturbances lowered it, and r²SCAN+rVV10 relaxed it to zero stress. This record uses 2 of them.", "check_against_measurements": "This film and charge haven't been checked. In the method's main check, which it missed, singly charged ions' barriers in SiO₂ and As₂Se₃ were about a quarter too low. Six looser comparisons were from 56% too low to 31% too high, and four disputed or doubtful measurements were missed by factors of 2 to 9.", "known_errors": "Cells' barriers scatter by a median 21% of their mean. A missed chain leaves a barrier too high, and a missed site too low. Searched twice as hard from another seed, 11 barriers under 2.8 eV moved by a mean of 7% (37% at worst). Higher ones are usually too high: 11 moved by a mean of 12% (39% at worst), mostly downwards. The RPA, at r²SCAN's structures, differed from 113 full shells' barriers by a mean of 4%, and VASP's r²SCAN from 14 barriers by 1%. In cells four times as large, 9 barriers at charge +1 moved by a mean of 1.4%, and 3 other saddles weren't found again. Real films have rarer and deeper traps, and other defects, than a few small cells do.", "film_alone": {"atoms_in_a_cell": {"Si": 44, "O": 66}, "density_g_per_cm3": 2.22, "r²SCAN_permittivity_at_Γ_as_a_median_of_three_cells": {"static": 4.45, "optical": 2.58}, "gap_at_Γ_eV": {"r²SCAN": 3.25, "r²SCAN+rVV10": 3.2, "PBEsol": 2.83, "HSE06": 4.02, "DD-PBE0": 5.84}}, "definitions": "A cell's barrier is the highest top on the lowest chain of hops found that takes the guest from its lowest site to a site at least 10 Å away, and counts from the lowest site. The search, in r²SCAN, pulled the guest from the low sites in many directions, ran elastic bands between some of them, converged the saddles that mattered, and relaxed to both sides of each. The other methods were run only at the first site and r²SCAN's one or two highest tops, so they can miss their own highest. It's that atom's own barrier, with no field and no other defect. The charge is the whole cell's, and the barrier has no correction for its images. The film's strain energy is that of its atoms as they stand, with the guest taken away, over the untouched film. Its lasting change compares the last site with the first, each emptied and relaxed. Two of the film's atoms count as bonded up to 0.33 Å over their covalent radii's sum, unless both are Si, Ge, B or P and they share two or more N, O or C neighbours. A bond is listed as broken or made only if their distance also changes by over 0.5 Å, and a metal's contacts with metals, Si or Ge aren't listed.", "this_charge's_mean_energy_over_the_stablest_at_mid-gap_eV": {"r²SCAN": 0.0, "HSE06": 0.0}, "mean_barrier_eV": {"r²SCAN": 0.88, "r²SCAN+rVV10": 0.88, "PBEsol": 0.72, "HSE06": 0.9, "DD-PBE0": 0.88}, "methods_spread_percent_of_r²SCAN's": 20, "methods_agree_on_the_cells'_order": false, "rates": {"about": "log₁₀ of the rate a second of such a move, from each method's mean barrier, with an assumed prefactor of 10¹³ a second, no field, and the film and the charge unchanged. An error of 0.2 eV is 1.5 powers of ten at 400 °C.", "100 °C": {"r²SCAN": 1.1, "r²SCAN+rVV10": 1.1, "PBEsol": 3.3, "HSE06": 0.8, "DD-PBE0": 1.1, "r²SCAN's_slowest_and_fastest_cells": [1.0, 1.2]}, "400 °C": {"r²SCAN": 6.4, "r²SCAN+rVV10": 6.4, "PBEsol": 7.6, "HSE06": 6.3, "DD-PBE0": 6.4, "r²SCAN's_slowest_and_fastest_cells": [6.3, 6.5]}}, "by_cell": {"cell 1": {"search": "133 pulls and 9 bands met 32 sites and 10 converged saddles, in 4,903 force calls, of which the last 3,921 gained little or nothing.", "barrier_eV": {"r²SCAN": 0.89, "r²SCAN+rVV10": 0.89, "PBEsol": 0.78, "HSE06": 0.89, "DD-PBE0": 0.84}, "r²SCAN": {"lowest_site": {"film's_bonds_changed": "none", "neighbours_Å": "O 2.48", "cell's_moment_μB": 0, "lowest_empty_level": {"over_the_film's_valence_edge_eV": 2.7, "share_on_the_guest": 0.49}, "film's_strain_energy_eV": 0.32, "atoms_within_3.6_Å_of_the_guest_xyz": "O 1.27 1.39 -1.61; O -1.12 -1.44 -1.86; O -0.68 2.59 -0.39; O 2.83 -0.54 -1.07; O -2.84 0.45 -1.40; Si 0.41 2.80 -1.62; O -0.20 -2.96 1.38; O 1.76 -2.75 -0.32; Si -2.75 -1.13 -1.69; Si 2.70 0.71 -2.08; O -1.52 -1.29 2.92; O 1.03 -1.35 3.10; Si 3.07 -1.80 -0.08"}, "highest_top": {"distance_from_the_lowest_site_Å": 8.8, "film's_bonds_changed_since_then": "none", "neighbours_Å": "O 2.22, O 2.46", "cell's_moment_μB": 0, "lowest_empty_level": {"over_the_film's_valence_edge_eV": 2.0, "share_on_the_guest": 0.5}, "film's_strain_energy_eV": 0.64, "atoms_within_3.6_Å_of_the_guest_xyz": "O 2.09 -0.31 0.67; O -1.26 1.28 -1.68; O -2.65 0.07 0.11; O 1.90 1.49 -1.13; O -1.54 -2.34 0.57; Si -2.55 1.54 -0.64; Si 3.00 0.75 -0.18; Si 2.17 -1.20 2.08; Si -2.89 -1.56 0.02"}, "hops": [{"top_eV": 0.3, "neighbours_at_the_top_Å": "O 2.47", "next_site_eV": 0.13, "neighbours_there_Å": "O 2.39", "guest_moves_Å": 5.4, "film's_largest_move_Å": 0.2}, {"top_eV": 0.24, "neighbours_at_the_top_Å": "none (the nearest is O at 2.63)", "next_site_eV": 0.13, "neighbours_there_Å": "none (the nearest is O at 2.52)", "guest_moves_Å": 2.6, "film's_largest_move_Å": 0.1, "lesser_sites_passed": 1}, {"top_eV": 0.89, "neighbours_at_the_top_Å": "O 2.22, O 2.46", "next_site_eV": 0.58, "neighbours_there_Å": "O 2.18, O 2.47", "guest_moves_Å": 2.9, "film's_largest_move_Å": 0.2}, {"top_eV": 0.7, "neighbours_at_the_top_Å": "O 2.46", "next_site_eV": 0.54, "neighbours_there_Å": "O 2.16, O 2.29", "guest_moves_Å": 2.7, "film's_largest_move_Å": 0.2}], "film's_bonds_changed_at_the_end": "none", "lasting_change_in_the_film_eV": 0.0}}, "cell 2": {"search": "161 pulls and 5 bands met 26 sites and 8 converged saddles, in 6,381 force calls, of which the last 3,658 gained little or nothing.", "barrier_eV": {"r²SCAN": 0.87, "r²SCAN+rVV10": 0.86, "PBEsol": 0.66, "HSE06": 0.91, "DD-PBE0": 0.93}, "r²SCAN": {"lowest_site": {"film's_bonds_changed": "none", "neighbours_Å": "O 2.31, O 2.37", "cell's_moment_μB": 0, "film's_strain_energy_eV": 0.38, "atoms_within_3.6_Å_of_the_guest_xyz": "O -0.84 1.93 0.96; O 1.34 1.94 -0.22; Si 0.43 2.97 0.71; O -1.68 1.18 -2.40; O 0.05 -1.68 2.79; O 1.51 0.46 2.99; Si -2.52 2.16 0.85; O -2.13 -2.02 -1.78; O -2.36 -0.80 2.39; O 0.67 0.58 -3.45"}, "highest_top": {"distance_from_the_lowest_site_Å": 9.9, "film's_bonds_changed_since_then": "none", "neighbours_Å": "O 2.17, O 2.47", "cell's_moment_μB": 0, "film's_strain_energy_eV": 0.53, "atoms_within_3.6_Å_of_the_guest_xyz": "O -1.85 0.74 0.84; O -1.71 -1.75 0.35; O 0.73 2.41 -0.07; O 2.64 0.66 -0.56; O 2.00 -1.86 -1.03; Si -2.63 -0.67 1.17; Si 2.43 -0.46 -1.72; O 1.31 0.05 -2.75; Si 2.29 2.01 0.26; O -0.92 1.34 -2.69; Si -0.73 -3.10 0.61; Si -2.51 2.10 0.01; O 1.43 -1.73 2.64; O 2.42 1.70 1.82; Si -0.57 3.45 -0.01; Si 1.34 -3.28 -0.61"}, "hops": [{"top_eV": 0.35, "neighbours_at_the_top_Å": "O 2.37", "next_site_eV": 0.05, "neighbours_there_Å": "O 2.25", "guest_moves_Å": 6.6, "film's_largest_move_Å": 0.2, "lesser_sites_passed": 2}, {"top_eV": 0.85, "neighbours_at_the_top_Å": "O 2.32, O 2.32", "next_site_eV": 0.2, "neighbours_there_Å": "none (the nearest is O at 2.81)", "guest_moves_Å": 5.2, "film's_largest_move_Å": 0.1}, {"top_eV": 0.87, "neighbours_at_the_top_Å": "O 2.17, O 2.47", "next_site_eV": 0.27, "neighbours_there_Å": "O 2.37", "guest_moves_Å": 6.3, "film's_largest_move_Å": 0.2, "lesser_sites_passed": 1}], "film's_bonds_changed_at_the_end": "none", "lasting_change_in_the_film_eV": 0.0}}}, "run_times": ["further relaxations at one charge, in r²SCAN at the searches' cutoff, in our DFT code, 2 runs (111 atoms): 1,345 to 2,478 s each on 8 vCPUs (AMD EPYC, AMD EPYC 9755).", "a stretch of the search for hops, in r²SCAN at the searches' cutoff, in our DFT code, 3 runs (111 atoms): 2,114 to 7,502 s each on 16 vCPUs (AMD EPYC, Intel Xeon).", "bands that could complete a lower chain, in r²SCAN at the searches' cutoff, in our DFT code (111 atoms): 29 s on one H100.", "single points in r²SCAN, with the search for lower states, in our DFT code, 5 runs (110 to 111 atoms): 82 to 758 s each on 8 vCPUs (AMD EPYC, Intel Xeon).", "single points in r²SCAN, then r²SCAN+rVV10, then PBEsol, with the search for lower states, in our DFT code, 6 runs (111 atoms): 101 to 201 s each on 8 vCPUs (AMD EPYC, Intel Xeon).", "single points in HSE06, then DD-PBE0, with the search for lower states, in our DFT code, 6 runs (111 atoms): 16 to 19 s each on one H100.", "relaxations of the film with the guest taken out, in r²SCAN at the searches' cutoff, in our DFT code, 2 runs (110 atoms): 118 to 394 s each on 4 vCPUs (AMD EPYC, Intel Xeon)."]}